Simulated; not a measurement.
{"material": "amorphous SiO₂/largely crystalline HfO₂ with an oxide layer of 75% Lu and 25% Al", "family": "dipole layers between amorphous silica and largely crystalline hafnia", "design": {"dopant": "Al", "codopant": "Lu", "share": 75}, "added_cations_1e14_per_cm2": {"Al": 1.81, "Lu": 5.44}, "method": "Learned potentials made this structure. NEP89 quenched the two films, and PET-MAD relaxed them, and then, with every mass set to 25 u, melted the middle of the stack at 5000 K, held it at 3200 K for 4.5 ps, cooled it to 1400 K in 9 ps and then to 100 K, and relaxed it. r²SCAN at 500 eV (PAW, Γ point, dipole correction) then relaxed it for up to 12 steps, towards 0.12 eV/Å. Atoms tagged 0 stayed where the potentials put them, and those tagged 2 moved as one body. The undoped stacks' and crystalline oxides' values were calculated beforehand in the DFT code, with the same PAW files. A threshold shift is the vacuum step of a blank, which is the same stack with a layer of HfO₂, less this stack's.", "check_against_measurements": "This method missed its check: for six elements, differences between mean shifts were 0.32 V off, where 0.25 was allowed and predicting no change gives 0.44. That supports a large change's direction, and not its size. The other quantities are unchecked. Measured with Al alone, in other stacks: +40 mV for each 10¹⁴/cm² (Suarez-Segovia et al., IEEE Electron Device Letters), and +0.12 V for 0.56 nm of its oxide (Zheng et al., IEEE Transactions on Electron Devices, 2022). No measured shift was compared for Lu.", "limits": "There is no silicon channel, gate metal or fixed charge, and the layer was put at the interface by hand. The potentials have no explicit long-range electrostatics. PET-MAD's energies favour large dipoles more than r²SCAN's do, so it probably exaggerates differences between layers. The slab's free faces can set its gap. The melt's height is fixed by an assumed volume for each oxide, which the added thickness mostly repeats.", "note": "This is one small glass. Its step scatters from glass to glass by 0.6 to 1.2 V, depending on the layer, so only the mean of many is a prediction. A state's shares are as the DFT code divides it among the atoms, and another division would give other shares.", "zero_of_the_shifts": "The blank only adds HfO₂ to HfO₂, which should shift nothing, yet its vacuum step lies 0.26 ± 0.05 V from that of the stack with no layer, for an unknown cause. So the zero of these shifts is unsure by about that much, and those from the blank were mostly more negative than the measured ones. This layer's mean shift is negative from the blank and positive from the stack with no layer, so the calculation doesn't show which way it moves a threshold.", "threshold_shift_of_all_cells_V": {"mean": -0.116, "standard_error": 0.075, "cells": 128, "mean_from_the_stack_with_no_layer": 0.149}, "r2SCAN": {"vacuum_step_hafnia_less_silica_eV": -1.385, "slab_gap_eV": 4.151, "highest_filled_state_shares": {"Si": 0.0, "O": 0.91, "Hf": 0.04, "Al": 0.0, "Lu": 0.05}, "lowest_empty_state_shares": {"Si": 0.0, "O": 0.45, "Hf": 0.53, "Al": 0.01, "Lu": 0.01}, "threshold_shift_V": -0.095, "largest_force_left_eV_per_angstrom": 0.065, "dopants": {"Al": {"effective_coordination_number": 4.32, "oxygen_bond_angstrom": 1.822, "share_of_its_oxygens_on_Si": 0.22, "share_of_its_oxygens_on_Hf": 0.67}, "Lu": {"effective_coordination_number": 5.61, "oxygen_bond_angstrom": 2.223, "share_of_its_oxygens_on_Si": 0.41, "share_of_its_oxygens_on_Hf": 0.62}}, "Si_O_Si_bridges": 43, "oxygens_on_one_Si": 10, "O_O_bonds": 0}, "structure_from_the_learned_potentials": {"cell_angstrom": [10.5, 10.5, 29.0], "elements": "Si O Si O O O O O O Si O O Si O O O Si O O O Si O O O Si O O O O O Si O Si Si Si Si Si Si O O O O O Si Si O O O Si O O Si O Si Si O O Si O Si O O O O Si O O O O O Si O O Hf O O O O O O O O Hf Hf O Hf O O Hf O O O O O O O O O Hf Hf Hf Hf Hf Hf Hf O Hf O O O O O Hf Hf Hf Hf O O O Hf O O O Hf O O O Hf O O O O O Hf Hf O O O O Hf O Hf O O Al Lu Lu O O O Al O Lu O O Lu O O O Lu O Lu O O", "tags": "00101001100001000111111100000101000011100011011011010110011001000110111021122122111211212121211222121211122111121121221122221122221212211212122111111111111111111111", "positions_angstrom": [[4.132, 8.754, 6.198], [2.688, 8.373, 5.496], [9.684, 9.476, 12.48], [7.721, 10.191, 6.559], [8.378, 8.542, 12.341], [3.812, 10.216, 6.806], [1.936, 1.716, 6.317], [4.25, 2.614, 10.494], [5.934, 9.233, 14.202], [5.612, 3.394, 6.91], [0.353, 2.418, 8.406], [10.269, 0.332, 6.913], [8.254, 7.881, 8.734], [9.468, 2.799, 10.594], [8.756, 3.938, 8.169], [3.432, 5.638, 8.616], [9.342, 2.672, 9.0], [2.276, 1.319, 11.209], [3.389, 8.944, 12.42], [6.674, 2.956, 11.063], [4.172, 8.813, 11.069], [5.256, 5.078, 10.854], [8.35, 2.487, 12.945], [1.433, 6.439, 10.357], [0.407, 1.832, 6.868], [3.043, 1.366, 8.586], [9.001, 9.326, 8.716], [4.945, 4.82, 6.487], [0.233, 7.231, 5.818], [1.463, 6.672, 13.102], [9.237, 6.753, 6.256], [3.419, 8.033, 9.878], [8.638, 3.799, 6.542], [2.546, 6.866, 9.241], [3.883, 5.871, 7.061], [1.753, 7.31, 6.344], [0.696, 6.903, 11.739], [6.697, 2.495, 12.626], [5.39, 7.73, 11.388], [9.83, 2.774, 6.041], [2.514, 5.866, 6.166], [5.71, 3.415, 8.514], [0.456, 2.351, 12.794], [2.048, 1.784, 12.75], [7.04, 8.724, 6.34], [6.185, 3.461, 13.811], [4.385, 10.344, 10.424], [8.46, 1.379, 8.522], [5.474, 3.593, 10.151], [9.492, 0.4, 11.734], [4.424, 7.41, 7.086], [8.289, 7.062, 11.677], [5.634, 8.903, 5.536], [5.534, 6.224, 12.018], [9.585, 1.999, 11.99], [9.16, 6.843, 7.879], [8.917, 5.226, 5.829], [3.516, 1.21, 10.147], [7.896, 7.248, 10.135], [3.354, 1.25, 7.018], [6.888, 8.104, 7.862], [0.41, 8.603, 11.778], [7.098, 3.296, 6.245], [4.581, 2.198, 6.506], [8.854, 0.055, 7.672], [2.146, 0.48, 13.686], [6.091, 1.022, 12.899], [1.863, 7.658, 7.963], [7.149, 6.224, 12.458], [4.862, 6.022, 13.5], [5.926, 0.307, 14.405], [8.114, 7.74, 5.594], [9.221, 1.534, 23.449], [9.174, 10.477, 15.764], [8.09, 4.84, 19.695], [6.412, 1.532, 23.5], [9.222, 5.036, 23.447], [0.096, 10.305, 17.334], [1.482, 3.283, 21.688], [3.978, 8.533, 23.45], [8.115, 6.857, 17.919], [7.991, 2.933, 17.568], [9.509, 6.764, 19.358], [0.016, 10.281, 23.076], [5.228, 4.136, 16.512], [4.146, 3.456, 19.456], [3.972, 1.539, 23.445], [5.285, 5.275, 19.163], [7.85, 1.534, 21.977], [8.119, 10.36, 17.693], [4.013, 6.782, 21.491], [2.816, 10.39, 17.928], [9.228, 8.535, 23.45], [8.111, 1.483, 19.801], [2.83, 6.755, 17.806], [3.969, 5.037, 23.451], [6.411, 5.032, 23.501], [4.007, 3.29, 21.491], [9.141, 6.332, 16.073], [5.266, 6.783, 23.076], [6.793, 8.681, 18.15], [2.601, 5.034, 21.975], [9.468, 3.309, 19.228], [4.012, 6.829, 19.389], [6.612, 4.587, 17.8], [6.732, 3.284, 21.687], [0.019, 6.783, 23.072], [0.313, 3.322, 17.566], [0.097, 8.492, 19.295], [7.419, 5.294, 16.002], [9.688, 1.794, 15.408], [9.258, 3.282, 21.493], [1.664, 5.032, 17.818], [1.654, 1.616, 18.034], [7.849, 5.034, 21.976], [4.1, 10.169, 19.417], [9.261, 10.282, 21.492], [1.163, 5.034, 23.498], [8.424, 8.015, 15.387], [9.531, 10.239, 19.28], [1.162, 1.532, 23.504], [6.418, 8.535, 23.502], [6.736, 10.282, 21.684], [5.262, 3.284, 23.074], [5.741, 7.745, 16.819], [5.796, 0.112, 18.42], [6.737, 6.785, 21.69], [5.269, 10.282, 23.075], [1.486, 10.284, 21.688], [4.012, 10.28, 21.493], [0.134, 5.052, 19.396], [9.262, 6.785, 21.49], [5.835, 2.747, 18.775], [2.605, 8.535, 21.976], [2.598, 1.534, 21.977], [0.152, 1.493, 19.452], [2.814, 5.099, 19.853], [1.488, 6.785, 21.682], [2.217, 4.716, 15.87], [0.012, 3.282, 23.076], [8.104, 8.622, 19.835], [7.854, 8.534, 21.977], [1.169, 8.532, 23.499], [2.824, 8.554, 19.834], [2.913, 0.359, 15.34], [1.851, 8.706, 13.671], [6.321, 7.387, 14.871], [2.814, 3.296, 18.039], [2.743, 3.014, 13.542], [7.288, 0.803, 15.248], [7.013, 1.452, 18.381], [0.21, 6.623, 17.329], [8.022, 3.21, 15.226], [10.113, 9.698, 14.031], [3.131, 1.543, 19.839], [0.865, 3.261, 15.092], [9.689, 4.643, 15.044], [5.331, 8.377, 19.484], [1.972, 1.645, 16.07], [1.623, 8.584, 17.617], [4.585, 0.821, 15.149], [4.148, 4.252, 14.716], [2.37, 9.173, 15.641], [9.694, 6.274, 11.747]]}, "structure_after_r2SCAN": {"cell_angstrom": [10.5, 10.5, 29.0], "elements": "Si O Si O O O O O O Si O O Si O O O Si O O O Si O O O Si O O O O O Si O Si Si Si Si Si Si O O O O O Si Si O O O Si O O Si O Si Si O O Si O Si O O O O Si O O O O O Si O O Hf O O O O O O O O Hf Hf O Hf O O Hf O O O O O O O O O Hf Hf Hf Hf Hf Hf Hf O Hf O O O O O Hf Hf Hf Hf O O O Hf O O O Hf O O O Hf O O O O O Hf Hf O O O O Hf O Hf O O Al Lu Lu O O O Al O Lu O O Lu O O O Lu O Lu O O", "tags": "00101001100001000111111100000101000011100011011011010110011001000110111021122122111211212121211222121211122111121121221122221122221212211212122111111111111111111111", "positions_angstrom": [[4.132, 8.754, 6.198], [2.688, 8.373, 5.496], [9.815, 9.487, 12.278], [7.721, 10.191, 6.559], [8.466, 8.606, 12.212], [3.812, 10.216, 6.806], [1.936, 1.716, 6.317], [4.312, 2.552, 10.501], [6.025, 9.231, 14.507], [5.612, 3.394, 6.91], [0.353, 2.418, 8.406], [10.269, 0.332, 6.913], [8.254, 7.881, 8.734], [9.525, 2.876, 10.568], [8.756, 3.938, 8.169], [3.432, 5.638, 8.616], [9.342, 2.672, 9.0], [2.336, 1.2, 11.116], [3.698, 8.993, 12.429], [6.759, 2.819, 10.961], [4.296, 8.8, 10.997], [5.378, 5.004, 10.846], [8.459, 2.385, 12.84], [1.428, 6.344, 10.299], [0.407, 1.832, 6.868], [3.043, 1.366, 8.586], [9.001, 9.326, 8.716], [4.945, 4.82, 6.487], [0.233, 7.231, 5.818], [1.534, 6.728, 13.017], [9.237, 6.753, 6.256], [3.355, 8.036, 9.94], [8.638, 3.799, 6.542], [2.546, 6.866, 9.241], [3.883, 5.871, 7.061], [1.753, 7.31, 6.344], [0.738, 6.889, 11.664], [6.81, 2.355, 12.518], [5.476, 7.659, 11.225], [9.83, 2.774, 6.041], [2.514, 5.866, 6.166], [5.71, 3.415, 8.514], [0.585, 2.328, 12.672], [2.18, 1.758, 12.63], [7.04, 8.724, 6.34], [6.302, 3.388, 13.648], [4.504, 10.301, 10.291], [8.46, 1.379, 8.522], [5.536, 3.524, 10.139], [9.638, 0.404, 11.523], [4.424, 7.41, 7.086], [8.345, 7.09, 11.651], [5.634, 8.903, 5.536], [5.622, 6.202, 11.949], [9.714, 1.979, 11.885], [9.16, 6.843, 7.879], [8.917, 5.226, 5.829], [3.595, 1.155, 10.096], [7.926, 7.194, 10.114], [3.354, 1.25, 7.018], [6.888, 8.104, 7.862], [0.501, 8.584, 11.57], [7.098, 3.296, 6.245], [4.581, 2.198, 6.506], [8.854, 0.055, 7.672], [2.33, 0.487, 13.586], [6.248, 0.872, 12.828], [1.863, 7.658, 7.963], [7.21, 6.281, 12.469], [4.934, 6.011, 13.421], [6.085, 0.325, 14.41], [8.114, 7.74, 5.594], [9.566, 1.659, 23.027], [9.413, 10.589, 15.517], [8.423, 4.956, 19.347], [6.757, 1.656, 23.077], [9.567, 5.161, 23.024], [0.38, 10.386, 17.02], [1.827, 3.407, 21.265], [4.322, 8.657, 23.028], [8.388, 6.807, 17.601], [8.264, 3.135, 17.222], [9.858, 6.844, 18.98], [0.361, 10.406, 22.654], [5.403, 4.405, 16.394], [4.486, 3.607, 19.039], [4.317, 1.664, 23.023], [5.678, 5.352, 19.033], [8.194, 1.658, 21.554], [8.417, 10.459, 17.391], [4.358, 6.906, 21.068], [3.162, 10.569, 17.444], [9.573, 8.659, 23.027], [8.417, 1.603, 19.387], [3.125, 6.867, 17.4], [4.314, 5.161, 23.028], [6.756, 5.157, 23.078], [4.352, 3.414, 21.068], [9.364, 6.459, 15.746], [5.611, 6.908, 22.654], [7.086, 8.778, 17.878], [2.946, 5.159, 21.552], [9.763, 3.409, 18.855], [4.485, 6.977, 18.856], [6.942, 4.855, 17.544], [7.077, 3.408, 21.264], [0.364, 6.908, 22.649], [0.586, 3.438, 17.233], [0.398, 8.604, 19.012], [7.595, 5.449, 15.62], [9.874, 1.9, 15.171], [9.603, 3.406, 21.07], [1.977, 5.173, 17.502], [1.949, 1.774, 17.726], [8.194, 5.158, 21.553], [4.414, 10.334, 18.996], [9.606, 10.406, 21.07], [1.507, 5.158, 23.075], [8.48, 8.12, 15.221], [9.854, 10.364, 18.915], [1.507, 1.657, 23.081], [6.763, 8.659, 23.079], [7.08, 10.407, 21.262], [5.606, 3.408, 22.652], [5.874, 7.371, 17.024], [6.1, 0.191, 17.956], [7.082, 6.909, 21.267], [5.614, 10.406, 22.652], [1.83, 10.408, 21.265], [4.357, 10.404, 21.071], [0.463, 5.156, 19.063], [9.607, 6.909, 21.067], [6.139, 2.813, 18.418], [2.949, 8.659, 21.554], [2.943, 1.658, 21.554], [0.455, 1.61, 19.125], [3.171, 5.277, 19.405], [1.833, 6.91, 21.26], [2.439, 4.809, 15.554], [0.357, 3.406, 22.654], [8.406, 8.711, 19.41], [8.198, 8.658, 21.555], [1.513, 8.656, 23.077], [3.182, 8.693, 19.35], [3.119, 0.392, 15.269], [2.016, 8.77, 13.501], [6.334, 7.245, 14.883], [3.09, 3.425, 17.68], [2.891, 3.04, 13.297], [7.461, 0.91, 15.143], [7.309, 1.565, 17.964], [0.464, 6.766, 16.997], [8.212, 3.322, 14.966], [10.287, 9.725, 13.812], [3.429, 1.659, 19.436], [1.033, 3.38, 14.835], [9.867, 4.752, 14.758], [5.692, 8.61, 19.265], [2.16, 1.776, 15.774], [1.921, 8.665, 17.388], [4.756, 0.983, 15.046], [4.322, 4.167, 14.58], [2.615, 9.171, 15.419], [9.732, 6.285, 11.766]]}, "run_times": ["melt and quench of 2 cells with the learned potential PET-MAD, 64 runs (164 atoms): 2,341 to 5,345 s each on 4 vCPUs (AMD EPYC, Intel Xeon).", "r²SCAN relaxation, 128 runs (164 atoms): 129 to 1,800 s each on 16 vCPUs (AMD EPYC, Intel Xeon).", "HSE06 single point, 4 runs (164 atoms): 453 to 1,175 s each on 16 vCPUs (AMD EPYC, Intel Xeon)."]}